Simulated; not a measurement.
{"formula": "BaGdZn3GaO7", "space_group": "P6_3mc", "property": "surface energy and band edges", "of": {"face": "(1 0 -1 1)", "terminations": ["half a plane of Zn, with BaO at 0.83 Å beneath it as cut", "half a plane of Zn, with Ga at 0.39 Å, 2 Zn at 0.78 Å and 2 O at 0.87 Å beneath it as cut"]}, "method": {"name": "r²SCAN on a slab", "program": "dft"}, "notes": ["The cut leaves half of one plane on each side, and a face that ends in a whole plane can have very different values.", "The cut breaks 8.0 Zn–O (1.92 to 2.01 Å), 5.3 Ba–O (3.20 Å), 1.3 Ga–O (1.84 Å) and 1.3 Gd–O (2.33 Å) bonds per nm², besides 4.0 Ba–O (3.58 Å) contacts, for the two new faces together.", "The slab's two sides differ, so its energy and stress are their means, and any pair of numbers is in the order of the terminations.", "The slab is bare and stoichiometric. A learned potential (PET-OMat, with Tb for Gd) chose its cut.", "The remaining notes are on the crystal's structure and ground state.", "The gap in r²SCAN is typically 20 to 30% too narrow, by our tests.", "r²SCAN can choose the wrong magnetic order, or give one to a crystal that really has none."], "caution": "Some of these results are doubtful; see the notes after them.", "structure": {"cell": {"a": 6.368, "c": 10.38}, "sites": [["Ba", "2b", "1/3", "2/3", 0], ["Gd", "2b", "1/3", "2/3", 0.3469], ["Zn", "6c", 0.1701, 0.8299, 0.6614], ["Ga", "2a", 0, 0, 0.4113], ["O", "2a", 0, 0, 0.2311], ["O", "6c", 0.1573, 0.8427, 0.4704], ["O", "6c", 0.4935, 0.5065, 0.2088]], "relaxed_in": "r²SCAN", "starting_structure": "a calculated one from the Open Quantum Materials Database", "slab": {"atoms": 130, "thickness_A": 24.4, "surface_cell": {"a": 6.37, "b": 12.18, "gamma": 74.8}}}, "values": {"mean_surface_energy_J_per_m2": null, "ionisation_energy_eV": null, "electron_affinity_eV": null}, "ground_state": {"method": "r²SCAN", "program": "dft", "energy_above_hull_meV_per_atom": 0, "magnetic_order": "ferromagnetic", "kind_of_order_is_decided_in_this_method": false}, "notes_on_the_results": {"notes": ["As cut, the slab has an electric field inside, from a polar cut or from charge that passes between its sides, and it wasn't relaxed. Another termination of this face needn't have one. Such a field tilts a slab's levels, and makes its energy depend on its thickness. So its figures are unreliable, and none is given as a value.", "The remaining notes are on the crystal's structure and ground state.", "The magnetic order is undecided, since the lowest states are too close to rank with confidence.", "The gap depends on the order: in r²SCAN and on the same k-points, another state, with opposed spins and no net moment, has a gap that is 0.06 eV wider."], "on_the_method": {"known_error": "None applies, since it gives no value."}}, "run_times": {"this_property": ["The learned potential PET-OMat, first guess at the structure, which DFT may not use (26 atoms): 11 s on 4 vCPUs (AMD EPYC).", "The learned potential PET-OMat, screening and relaxations of candidate slabs, 7 runs: from 10 s (at most 96 atoms) to 9.5 min (at most 200 atoms, 8 faces) on 16 vCPUs (AMD EPYC), summing to 27 min.", "r²SCAN single point, 13 runs (spin-polarised): from 90 s (52 atoms, 4 k-points, cell with vacuum) to 2.7 h (130 atoms, 8 k-points, cell with vacuum) on 16 vCPUs, summing to 8.3 h.", "r²SCAN single point, 5 runs (26 atoms, spin-polarised): from 2.6 min (48 k-points) to 5.6 min (56 k-points) on 4 vCPUs, summing to 23 min.", "r²SCAN single point, 3 runs (130 atoms, spin-polarised, cell with vacuum): from 51 min to 81 min (both of those: 45 k-points) on 32 vCPUs, summing to 3.3 h.", "r²SCAN relaxation in a fixed cell, 3 runs (spin-polarised, cell with vacuum): from 7.6 min (52 atoms, 6 k-points, 5 steps) to 52 min (78 atoms, 6 k-points, 8 steps) on 16 vCPUs, summing to 1.7 h.", "r²SCAN relaxation in a fixed cell (156 atoms, 4 k-points, spin-polarised, cell with vacuum, 11 steps): 47 min on 32 vCPUs (AMD EPYC).", "r²SCAN single point with band energies (78 atoms, 8 k-points, bands at 14 k-points, spin-polarised, cell with vacuum): 25 min on 16 vCPUs (Intel Xeon).", "r²SCAN single point with band energies (26 atoms, 32 k-points, bands at 1 k-point, spin-polarised): 1.9 min on 4 vCPUs (Intel Xeon).", "r²SCAN single point with band energies (156 atoms, 4 k-points, bands at 12 k-points, spin-polarised, cell with vacuum): 20 min on 32 vCPUs (AMD EPYC).", "HSE06 single point, 2 runs (spin-polarised): 4.1 min (26 atoms, 32 k-points) and 1.7 h (52 atoms, 4 k-points, cell with vacuum) on 16 vCPUs.", "Together these used 345 vCPU-hours.", "These runs were for 6 cuts of its faces together."]}}